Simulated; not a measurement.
{"formula": "C18H13FO2", "space_group": "P2_1", "property": "refractive index and optical absorption", "method": {"name": "r²SCAN+rVV10 by independent particles, moved to HSE06's gap, without excitons, local fields, phonons or spin–orbit coupling", "program": "dft", "known_error": "In our tests on three crystals of molecules or rare-gas atoms the refractive index was 6 to 9% too high, partly because their relaxed cells are denser than the measured ones."}, "notes": ["Local fields, which are strong in a molecule or a molecular ion, would lower the index most along its bonds, and can halve the birefringence, though they hardly changed a carbonate's.", "The onsets rest on HSE06's gap, which is too narrow in such crystals, and leave out excitons, which lower a real edge and so take back much of that error, or reverse it. In our two tests, that gap lay 0.3 and 0.4 eV above the measured edge of absorption.", "The remaining notes are on the crystal's structure and ground state.", "In a crystal of molecules, the gap in r²SCAN+rVV10 was typically 35 to 45% narrower than by G₀W₀ in our tests."], "values": {"refractive_index_at_long_wavelengths": 1.85, "electronic_permittivity": 3.41, "refractive_index_at_589_nm": 1.93, "refractive_index_at_589_nm_by_polarisation": {"nearly perpendicular to the bc plane": 1.71, "along b": 1.88, "at 8° from c": 2.16}, "birefringence_at_long_wavelengths": 0.398, "birefringence_at_589_nm": 0.459, "abbe_number": 13, "onset_of_direct_absorption_at_1_per_μm_eV": 2.87, "onset_above_band_gap_eV": 0.03, "onset_of_direct_absorption_at_10_per_μm_eV": 3.68, "direct_absorption_at_589_nm_per_μm": 0, "efficiency_of_an_ideal_solar_cell_0.5_μm_thick_by_direct_absorption_percent": 4.9}, "structure": {"cell": {"a": 9.014, "b": 6.147, "c": 11.929, "beta": 104.12}, "sites": [["C", "2a", 0.0122, -0.0252, 0.3286], ["C", "2a", 0.0417, 0.0713, 0.2313], ["C", "2a", 0.081, 0.0561, 0.4378], ["C", "2a", 0.1417, 0.2489, 0.2423], ["C", "2a", 0.17, 0.3445, 0.1356], ["C", "2a", 0.1808, 0.2323, 0.4496], ["C", "2a", 0.2115, 0.3286, 0.3525], ["C", "2a", 0.2357, 0.8209, 0.9983], ["C", "2a", 0.2378, 0.9071, 0.892], ["C", "2a", 0.2875, 0.5247, 0.1465], ["C", "2a", 0.3009, 0.6164, 0.0329], ["C", "2a", 0.3085, 0.7909, 0.816], ["C", "2a", 0.3124, 0.8731, 0.7065], ["C", "2a", 0.3708, 0.5, 0.9615], ["C", "2a", 0.3752, 0.584, 0.8522], ["C", "2a", 0.3795, 0.7575, 0.6332], ["C", "2a", 0.4432, 0.4668, 0.7757], ["C", "2a", 0.4441, 0.555, 0.6709], ["H", "2a", -0.0134, 0.0132, 0.1454], ["H", "2a", 0.0655, 0.3375, 0.6816], ["H", "2a", 0.0568, -0.0185, 0.5138], ["H", "2a", 0.1448, 0.1761, 0.918], ["H", "2a", 0.1789, 0.9094, 0.0543], ["H", "2a", 0.2345, 0.2958, 0.5345], ["H", "2a", 0.2591, 0.6526, 0.2017], ["H", "2a", 0.2898, 0.4651, 0.3634], ["H", "2a", 0.2621, 0.031, 0.6811], ["H", "2a", 0.3967, 0.455, 0.1948], ["H", "2a", 0.3837, 0.8189, 0.549], ["H", "2a", 0.4211, 0.3419, 0.9872], ["H", "2a", 0.4923, 0.3081, 0.8001], ["O", "2a", 0.1016, 0.274, 0.0409], ["O", "2a", 0.1716, 0.0986, 0.8537], ["F", "2a", 0.4905, 0.9409, 0.4017]], "relaxed_in": "r²SCAN+rVV10", "starting_structure": "a measured one from the Crystallography Open Database"}, "ground_state": {"method": "r²SCAN+rVV10", "program": "dft", "energy_above_hull_meV_per_atom": 197, "magnetic_order": "none"}, "notes_on_the_results": {"notes": ["Every transition is moved up by 0.77 eV, which makes the least direct gap 2.84 eV, as in HSE06. That is also its band gap.", "The transition across r²SCAN+rVV10's least direct gap, at Γ, is weak: its Kane energy 2|p|²/m is 0.14 eV, as a mean over polarisations. The first transition at that point whose mean Kane energy is 1 eV or more lies 1.83 eV higher.", "Some polarisation reaches 1 per μm at 2.84 eV, and at 3.08 eV all of them do, a spread of 0.24 eV. The first polarisation lies nearly perpendicular to the bc plane and the last along b, 90° apart.", "Up to 10 eV, the mean ε₂, smoothed by 0.1 eV, has 6 peaks, of which the lowest in energy and the most prominent are 0.36 at 3.2 eV, 11 at 4.9 eV, 3.2 at 6.3 eV and 2.3 at 7.5 eV.", "Sunlight (AM1.5G) offers 2.8 mA/cm² above the band gap of 2.84 eV, of which a film 500 nm thick on a mirror, with no reflection at its front, absorbs 2.1. With only the radiative loss of a perfect absorber with that gap, a film's efficiency would be 4.9%.", "The remaining notes are on the crystal's structure and ground state.", "Its volume ends 6% smaller than in the measured structure from which it began. The calculation leaves out thermal and zero-point expansion."]}, "run_times": {"this_property": ["HSE06 single point with band energies (68 atoms, 18 k-points, bands at 6 k-points): 78 s on 32 vCPUs (Intel Xeon).", "r²SCAN+rVV10 single point with independent-particle optics (68 atoms, 36 k-points, 18-point k-mesh for the optics, 263 bands, k·p interpolation between the k-points): 72 s on 16 vCPUs (Intel Xeon).", "r²SCAN+rVV10 single point with independent-particle optics (68 atoms, 36 k-points, 1 k-point for the optics, 87 empty bands): 50 s on 16 vCPUs (Intel Xeon).", "Together these used 74 vCPU-minutes."]}}